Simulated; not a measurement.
{"formula": "Ti6WGa5", "space_group": "C2/m", "property": "plasma frequency and Fermi velocity", "method": {"name": "r²SCAN", "program": "The DFT code and BoltzTraP2 26.3.1", "known_error": "In our tests on 28 metals, its plasma frequencies missed the measured ones by 13% in the median and were mostly too high, most of all in the magnets Fe and FeSn, at 1.7 and 2.6 times the measured."}, "notes": ["BoltzTraP2 interpolated the bands from 858 irreducible k-points. The sums over the Fermi surface are at 300 K, without spin–orbit coupling. The plasma frequency is Drude's, unscreened. All electrons are taken to have one mean free path λ, which isn't calculated. Correlations that make electrons heavier are left out."], "values": {"plasma_frequency_eV": 2.5, "rms_fermi_velocity_1e5_m_per_s": 2.24, "resistivity_times_mean_free_path_1e-16_ohm_m2": 18.6, "lowest_plasma_frequency_eV": 2.24, "highest_plasma_frequency_eV": 2.67, "resistivity_times_mean_free_path_along_best_axis_1e-16_ohm_m2": 16.5, "resistivity_times_mean_free_path_along_worst_axis_1e-16_ohm_m2": 22.9}, "structure": {"cell": {"a": 13.742, "b": 5.794, "c": 4.708, "beta": 95.32}, "sites": [["Ti", "4g", 0, 0.2525, 0], ["Ti", "8j", 0.165, 0.2502, 0.6521], ["W", "2c", 0, 0, 0.5], ["Ga", "2d", 0, 0.5, 0.5], ["Ga", "4i", 0.1641, 0, 0.1622], ["Ga", "4i", 0.3301, 0, 0.8443]], "relaxed_in": "r²SCAN", "starting_structure": "a calculated one from the Alexandria database"}, "ground_state": {"method": "r²SCAN", "program": "dft", "energy_above_hull_meV_per_atom": 42, "magnetic_order": "none"}, "notes_on_the_results": {"notes": ["The plasma frequency is 2.67 eV along b, 2.58 at 2° from the normal to the bc plane and 2.24 at 2° from c, with a root mean square of 2.50. On their own k-mesh, these sums have 0.74 states per eV and atom at the Fermi level.", "The resistivity times λ is 16.5 × 10⁻¹⁶ Ω m² along b, 17.5 normal to the bc plane and 22.9 along c, with a harmonic mean of 18.6."]}, "run_times": {"this_property": ["r²SCAN single point with band energies, 5 runs (12 atoms, 270 k-points): from 12 s (bands at 116 k-points) to 30 s (bands at 320 k-points) on 16 vCPUs (AMD EPYC), summing to 1.8 min.", "BoltzTraP2, band interpolation and Boltzmann transport, 3 runs (12 atoms, 7 bands): from 3 s (116 irreducible k-points) to 4 s (858 irreducible k-points) on 4 vCPUs (AMD EPYC), summing to 11 s.", "Together these used 30 vCPU-minutes."]}}